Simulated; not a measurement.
{"material": "amorphous P₁₃S₆₃Se₂₄", "nominal_atomic_percent": {"P": 13.0, "S": 63.0, "Se": 24.0}, "how_its_cells_were_made": "A learned potential (a NEP) cooled 6 melts of about 100 atoms (starting temperature 1200 K) at 0.7 K/ps, under 0.3 GPa, and another, PET-MAD, annealed them. VASP, in r²SCAN+rVV10 without spin, then relaxed each glass's atoms and volume at 0 K. The melts were cooled under a load, which was chosen to bring six trial glasses near their measured densities. So fast a quench leaves more disorder than a real glass has, and the composition may really crystallise or unmix.", "cell": "Number 6 of 6. One cell's values scatter about the glass's.", "atoms_in_the_cell": {"P": 12, "S": 62, "Se": 24}, "structure": {"method": "A learned potential's quench, last relaxed in r²SCAN+rVV10 by our DFT code.", "cubic_cell_side_angstrom": 13.868, "positions_angstrom": {"P": [[10.13, 0.7, 6.77], [1.05, 11.51, 9.67], [7.25, 13.27, 5.87], [11.55, 4.43, 11.48], [2.22, 8.72, 9.08], [11.25, 6.76, 9.13], [8.69, 10.84, 12.43], [3.62, 1.45, 10.84], [9.92, 3.66, 3.05], [8.33, 9.63, 2.26], [4.85, 7.6, 10.15], [6.32, 1.91, 0.38]], "S": [[3.72, 13.65, 11.79], [4.02, 2.56, 2.6], [1.71, 2.36, 10.45], [6.28, 2.59, 12.24], [5.31, 3.55, 1.33], [1.39, 4.16, 0.09], [11.26, 1.09, 13.41], [4.03, 6.83, 0.39], [9.73, 7.35, 6.34], [10.71, 11.18, 12.92], [6.46, 4.29, 6.37], [3.84, 3.18, 8.11], [8.68, 9.4, 11.13], [9.78, 3.25, 11.28], [12.85, 8.63, 5.22], [11.02, 4.97, 3.96], [4.36, 3.2, 11.82], [2.46, 12.18, 8.52], [3.09, 10.79, 13.51], [3.59, 8.25, 1.91], [5.24, 0.21, 0.91], [2.27, 10.98, 3.91], [4.16, 10.08, 1.21], [10.74, 12.5, 9.73], [0.26, 12.84, 11.15], [6.37, 11.55, 6.9], [3.66, 11.59, 5.24], [13.37, 11.16, 8.25], [13.21, 7.73, 3.45], [1.45, 9.79, 10.8], [13.09, 8.33, 0.08], [10.91, 1.78, 2.72], [8.35, 7.56, 2.37], [0.96, 7.46, 13.18], [4.77, 4.42, 5.1], [10.77, 6.4, 11.19], [1.86, 2.32, 4.99], [11.68, 10.63, 9.21], [9.44, 7.6, 8.37], [8.21, 1.5, 0.65], [12.55, 4.11, 9.62], [10.74, 2.47, 6.31], [5.42, 0.55, 5.61], [6.15, 6.24, 9.78], [8.12, 0.53, 7.46], [5.17, 8.74, 11.91], [1.5, 12.05, 0.3], [8.13, 3.08, 3.99], [5.76, 7.38, 13.36], [10.63, 11.94, 0.95], [2.31, 7.9, 5.85], [13.86, 11.68, 12.84], [0.62, 5.54, 12.61], [10.8, 1.47, 11.43], [2.84, 6.93, 10.09], [13.28, 1.27, 13.73], [4.63, 13.19, 4.19], [1.73, 6.22, 6.95], [7.9, 12.7, 11.68], [12.87, 7.76, 8.83], [11.14, 4.83, 8.3], [8.03, 4.79, 5.25]], "Se": [[0.16, 5.29, 5.73], [9.51, 0.18, 3.33], [9.26, 4.49, 0.91], [6.31, 11.97, 10.37], [11.52, 0.19, 8.48], [3.21, 1.09, 1.15], [13.82, 13.7, 3.2], [4.49, 7.82, 5.73], [1.75, 2.57, 8.2], [1.39, 4.28, 4.03], [4.42, 9.43, 8.86], [7.54, 10.88, 8.61], [4.97, 6.29, 4.0], [13.68, 3.07, 1.16], [10.54, 13.0, 5.19], [4.72, 1.31, 8.87], [10.65, 9.13, 5.44], [7.05, 10.17, 3.83], [10.57, 10.16, 2.25], [13.77, 1.32, 5.01], [13.74, 9.35, 1.9], [10.02, 6.66, 1.06], [7.44, 10.77, 0.47], [0.21, 11.69, 4.38]]}}, "density": {"method": "The volume that VASP's r²SCAN+rVV10 gave after the learned potential's quench.", "known_error": "It was about 4% under the measured density in 32 chalcogenide glasses and films.", "g_per_cm3": 2.65}, "thermal_conductivity": {"method": "Calculated by the harmonic theory of Allen and Feldman, in r²SCAN+rVV10 without spin, by our plane-wave PAW DFT code. That relaxed the cell's atoms again at its volume, to 0.003 eV/Å, and found its force constants by perturbation theory, at 300 eV and Γ. They were interpolated to 4×4×4 wavevectors, with the long-ranged forces of the Born charges. A mode's diffusivity sums its couplings to the others by the heat flux, and we gave that sum's delta function a Gaussian's standard deviation of 0.61 meV, which is four spacings of the lower half of the modes. The modes have Bose–Einstein statistics, and the structure is frozen at every temperature. Anharmonicity, the long free paths of sound waves, any electrons' heat and a film's interfaces are left out.", "known_error": "It usually reads low, and it failed its check on changes. For about 35 chalcogenide glasses and films at room temperature, it gave a median of about 0.75 of the measured value, and 0.6 to 1.15 for eight in ten. Most bulk selenides read about 0.7, as did Ge₂Sb₂Te₅, the best-measured film, while one laboratory's films and two Te-rich glasses mostly read high. It followed the changes among bulk Ge–Ga–Se glasses, but among like tellurides it did worse than assuming none. Other temperatures are unchecked, and many such glasses soften or crystallise below 600 K.", "cautions": ["Some of these results are doubtful; see the notes after them."], "at_300_k_w_per_m_k": 0.142, "along_x_y_and_z_at_300_k_w_per_m_k": [0.128, 0.131, 0.168], "by_temperature_w_per_m_k": {"100 K": 0.129, "150 K": 0.136, "200 K": 0.139, "250 K": 0.141, "300 K": 0.142, "400 K": 0.143, "500 K": 0.144, "600 K": 0.144}, "notes_on_the_results": {"cautions": ["In this cell, some interpolated modes away from Γ are imaginary, and are left out."]}}, "dielectric_response": {"method": "Perturbation theory in r²SCAN+rVV10 by our DFT code, on one shifted k-point, with the ions' part from the harmonic modes at Γ. One soft mode can dominate that part in a cell.", "known_error": "These weren't checked against measurements, and defect levels in a quenched cell's gap can inflate them. In 99 chalcogenide cells the electronic constant was a median 6% above that of a method in VASP, and the static one 9%.", "electronic_dielectric_constant": 5.35, "static_dielectric_constant": 6.51, "mean_born_charges_e": {"P": 2.08, "S": -0.41, "Se": 0.03}}, "run_times": ["r²SCAN+rVV10 relaxation, perturbation theory with a field and Allen–Feldman sums in our DFT code (98 atoms): 615 s on 16 vCPUs (AMD EPYC)."]}